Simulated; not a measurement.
{"formula": "ZnInGaO4", "crystal": "ordered InGaZnO4", "space_group": "R3m", "property": "how much a point defect lowers the lattice thermal conductivity", "of": {"defect": "Mn on Zn's site", "site": "3a (0, 0, -0.0004)", "charge": 1, "unpaired_electrons": 4, "guest's_distance_from_that_site_in_r²SCAN_Å": 0.17, "masses_amu": {"Mn": 54.9, "Zn": 65.4}, "1e20_per_cm3_as_percent_of_the_atoms": 0.12}, "series": ["Defects on Zn's site in ordered InGaZnO4, at a charge of +1, as scatterers of heat", "Mn on Zn's site in ordered InGaZnO4, at each charge, as a scatterer of heat", "Mn on Zn's site in different crystals, at a charge of +1, as a scatterer of heat"], "method": {"programs": "VASP 6.6.1 for the forces, phono3py 4.13 for three-phonon scattering and the Boltzmann equation, FourPhonon 1.3 for four-phonon scattering, and our own scripts for the sum over the three lowest branches, isotope scattering (by Tamura's formula), relaxations, force constants and T-matrix", "steps": ["The defect's spin and starting structure were taken from a separate search of ours in VASP, among several structures. By that search's energies in r²SCAN, set against HSE06's band edges, this is its stable charge for Fermi levels from 1.23 to 2.53 eV above the valence-band top, in a gap of 3.03 eV.", "It was relaxed in r²SCAN in supercells of 63 and 175 sites, and from r²SCAN's structure in HSE06 and in PBEsol in 63, each at that method's own lattice constants, in a uniform background charge, with its spin held. Its distances and stretching constants are given for the large supercell in r²SCAN, and for the small one in the other two. ", "In each of those, force constants were calculated for the guest and its first neighbours, and for any far-moved or spin-bearing atoms and their neighbours, by moves of ±0.02 Å, with symmetry used for equivalent atoms. In r²SCAN's small supercell that was done for the nearest 15 atoms, out to about the second neighbours, and every method takes the outer ones' part from there. HSE06 and PBEsol take the change from the small supercell to the large one from r²SCAN. Further out, to about 9 Å, the change in the force constants comes from the defect's strain and the pure crystal's third-order constants.", "Each phonon's rate of scattering is the T-matrix's, which holds to all orders for one defect in an endless crystal (after Mingo and others, 2010). It's averaged over the defect's orientations, multiplied by the concentration, and added to the phonon's other rates. A rate that is given for a frequency is a weighted mean over the phonons within about 12% of it, each scaled to it as the fourth power (or within about 20% and as the square, for the pure crystal's). So near a sharp resonance it can be far from the rate at that very frequency. Mass and bonds interfere, so their separate parts don't add up to the whole. A resonance here is a frequency at which one scattering channel's phase shift rises through an odd multiple of π/2, where that channel scatters as strongly as it can. It may be sharp or very broad, and is counted only if the shift goes on by at least 0.1π before it falls back. The shifts are found with the crystal's spectrum smoothed over about 0.2% of its highest frequency, so a resonance that needs a sharper feature of that spectrum, such as a flat band's edge, isn't counted. In 200 tests on coarser grids of frequencies and wavevectors, 96% gave the same result within 3%. In the others the lowest resonance moved by up to 60%, or was found on only one grid.", "The pure crystal was relaxed in each method, at 0 K and with no thermal expansion. HSE06's was relaxed in r²SCAN with the hybrid's change in the forces and stress added, as found in a supercell of 63 atoms.", "Its harmonic force constants come from moving each atom by ±0.02 Å, in r²SCAN in a supercell of 224 atoms. HSE06's and PBEsol's are those, plus the method's own difference from r²SCAN in 63 atoms. Each supercell has one k-point, away from Γ, and a cutoff of 420 eV. The dipoles' long-range part has VASP's Born charges in PBEsol, and the electronic permittivity in r²SCAN from our DFT code. It's multiplied by 1.07 in HSE06 and 0.89 in PBEsol, as fitted to their distant force constants.", "Its third- and fourth-order constants were fitted to the forces in small, randomly shaken supercells, in r²SCAN and in PBEsol. HSE06 has no fit of its own. It takes r²SCAN's, with the third order multiplied by 0.97, the ratio of the two methods' cubic forces in one shaken supercell.", "The conductivity is the lattice's alone, with three-phonon, four-phonon and natural isotope scattering, and is a mean over directions unless one is named. Relaxation times were summed over a mesh of 4,761 wavevectors, except in the three lowest branches, which our own script summed over 6,000 distinct ones that crowd towards Γ. There the three- and four-phonon rates are interpolated, with the three-phonon ones near Γ calculated on meshes two and four times as fine. For longer waves than were calculated, both are taken to fall as the square of the frequency. What the full solution of the Boltzmann equation adds to the relaxation times' result was taken from a mesh of 729 wavevectors, and the tunnelling between branches was added."], "known_error": "This method missed our pass mark against measurements at 300 K. For 11 impurities that give few free carriers, r²SCAN's added thermal resistivity is typically off by a factor of 1.6, either way, where the mark was 1.5. The worst three are off by 2.5 to 3, and the conductivity itself typically by 22%. Of 21 pairs of their samples that differ clearly, 15 are in the right order. A twelfth impurity gave no result. No oxide is in that check. It's much worse for dopants that give free carriers. For five in Si, 3C-SiC and GaN, the measured added resistivity is typically four times r²SCAN's, and can be far more, probably because the carriers' own scattering is left out. So these values aren't those of a crystal with that many free carriers. The change in the force constants is cut off beyond the nearest atoms, in every method alike. Against r²SCAN's own forces for a frozen sound wave, on ten dopants, that put the bonds' part of the scattering off by about 10% in the middle of the acoustic band, and by a typical factor of 1.5 (2.7 at worst) at the lowest frequencies tested, either way. Against published calculations of 12 defects, r²SCAN's added resistivity is within 40% for nine. For three shallow dopants it's about two to four times smaller than theirs, which we haven't explained."}, "results": {"r²SCAN": {"mean_conductivity_at_300_K_without_free_carriers_W_per_m_K": {"pure": 24.6, "1e17 per cm³": 24.6, "1e18 per cm³": 24.6, "1e19 per cm³": 24.4, "1e20 per cm³": 22.5, "1e21 per cm³": 15.8}, "defects_per_cm3_that_lower_it_by": {"a tenth": 1.2e+20, "half": "over 1e21"}, "with_1e20_defects_per_cm3": {"fall_at_300_K_percent": 8.8, "added_thermal_resistivity_at_300_K_m_K_per_kW": 3.9, "conductivity_at_300_K_with_part_of_the_scattering_W_per_m_K": {"the change of mass alone": 24.5, "the change of the bonds alone": 22.4}, "other_conductivities_W_per_m_K": {"across c, at 300 K": {"pure": 27.8, "with_defects": 25.0}, "along c, at 300 K": {"pure": 18.2, "with_defects": 17.3}, "at 200 K": {"pure": 43.5, "with_defects": 37.7}, "at 400 K": {"pure": 17.2, "with_defects": 16.1}, "at 600 K": {"pure": 10.6, "with_defects": 10.2}, "with boundaries that limit free paths to 20 nm, at 300 K": {"pure": 5.76, "with_defects": 5.3}, "with boundaries that limit free paths to 100 nm, at 300 K": {"pure": 10.4, "with_defects": 9.23}, "with boundaries that limit free paths to 1000 nm, at 300 K": {"pure": 17.0, "with_defects": 15.1}}, "below_which_half_of_the_heat_is_carried_by_relaxation_times_at_300_K": {"frequency_THz": {"pure": 1.7}, "free_path_nm": {"pure": 180}}, "mean_scattering_rates_of_phonons_at_300_K_per_ns": {"0.5 THz": {"by_the_defects": 0.012, "by_their_mass_alone": 0.00014, "by_their_bonds_alone": 0.012}, "1 THz": {"by_the_defects": 0.2, "by_their_mass_alone": 0.0024, "by_their_bonds_alone": 0.2, "in_the_pure_crystal": 8.0}, "1.5 THz": {"by_the_defects": 1.3, "by_their_mass_alone": 0.014, "by_their_bonds_alone": 1.3, "in_the_pure_crystal": 21}, "2 THz": {"by_the_defects": 3.5, "by_their_mass_alone": 0.056, "by_their_bonds_alone": 3.7, "in_the_pure_crystal": 37}, "3 THz": {"by_the_defects": 44, "by_their_mass_alone": 0.71, "by_their_bonds_alone": 48, "in_the_pure_crystal": 130}, "4 THz": {"by_the_defects": 29, "by_their_mass_alone": 2.7, "by_their_bonds_alone": 30, "in_the_pure_crystal": 170}}}, "lowest_resonance": {"frequency_THz": 3.0}, "the_guest's_neighbours": [{"to": "1 O", "distance_Å": 1.89, "stretching_constant_eV_per_Å2": 8.6}, {"to": "3 O", "distance_Å": 1.98, "stretching_constant_eV_per_Å2": 4.5}, {"to": "1 O", "stretching_constant_eV_per_Å2": 2.5}], "Zn's_neighbours_in_the_pure_crystal": [{"to": "1 O", "distance_Å": 1.97, "stretching_constant_eV_per_Å2": 5.5}, {"to": "3 O", "distance_Å": 2.0, "stretching_constant_eV_per_Å2": 4.9}, {"to": "1 O", "distance_Å": 2.52, "stretching_constant_eV_per_Å2": -0.7}], "principal_stiffnesses_against_moving_that_atom_alone_eV_per_Å2": {"Mn": [13.7, 13.7, 22.0], "Zn in the pure crystal": [10.4, 10.4, 11.0]}}, "HSE06": {"mean_conductivity_at_300_K_without_free_carriers_W_per_m_K": {"pure": 25.5, "1e17 per cm³": 25.5, "1e18 per cm³": 25.5, "1e19 per cm³": 25.2, "1e20 per cm³": 23.2, "1e21 per cm³": 16.3}, "defects_per_cm3_that_lower_it_by": {"a tenth": 1.1e+20, "half": "over 1e21"}, "with_1e20_defects_per_cm3": {"fall_at_300_K_percent": 9.1, "added_thermal_resistivity_at_300_K_m_K_per_kW": 3.9, "conductivity_at_300_K_with_part_of_the_scattering_W_per_m_K": {"the change of mass alone": 25.4, "the change of the bonds alone": 23.1}, "other_conductivities_W_per_m_K": {"across c, at 300 K": {"pure": 28.7, "with_defects": 25.7}, "along c, at 300 K": {"pure": 19.1, "with_defects": 18.1}, "at 200 K": {"pure": 44.8, "with_defects": 38.6}, "at 400 K": {"pure": 17.8, "with_defects": 16.6}, "at 600 K": {"pure": 11.0, "with_defects": 10.5}, "with boundaries that limit free paths to 20 nm, at 300 K": {"pure": 5.88, "with_defects": 5.37}, "with boundaries that limit free paths to 100 nm, at 300 K": {"pure": 10.7, "with_defects": 9.41}, "with boundaries that limit free paths to 1000 nm, at 300 K": {"pure": 17.4, "with_defects": 15.4}}, "below_which_half_of_the_heat_is_carried_by_relaxation_times_at_300_K": {"frequency_THz": {"pure": 1.7}, "free_path_nm": {"pure": 180}}, "mean_scattering_rates_of_phonons_at_300_K_per_ns": {"0.5 THz": {"by_the_defects": 0.011, "by_their_mass_alone": 0.00013, "by_their_bonds_alone": 0.011, "in_the_pure_crystal": 1.7}, "1 THz": {"by_the_defects": 0.18, "by_their_mass_alone": 0.0022, "by_their_bonds_alone": 0.18, "in_the_pure_crystal": 8.2}, "1.5 THz": {"by_the_defects": 1.1, "by_their_mass_alone": 0.013, "by_their_bonds_alone": 1.1, "in_the_pure_crystal": 20}, "2 THz": {"by_the_defects": 3.0, "by_their_mass_alone": 0.047, "by_their_bonds_alone": 3.2, "in_the_pure_crystal": 35}, "3 THz": {"by_the_defects": 48, "by_their_mass_alone": 0.55, "by_their_bonds_alone": 51, "in_the_pure_crystal": 120}, "4 THz": {"by_the_defects": 33, "by_their_mass_alone": 2.6, "by_their_bonds_alone": 35, "in_the_pure_crystal": 170}}}, "lowest_resonance": {"frequency_THz": 3.1}, "the_guest's_neighbours": [{"to": "1 O", "distance_Å": 1.9, "stretching_constant_eV_per_Å2": 7.5}, {"to": "2 O", "distance_Å": 1.97, "stretching_constant_eV_per_Å2": 4.4}, {"to": "1 O", "distance_Å": 1.98, "stretching_constant_eV_per_Å2": 4.0}, {"to": "1 O"}], "Zn's_neighbours_in_the_pure_crystal": [{"to": "1 O", "distance_Å": 1.98, "stretching_constant_eV_per_Å2": 5.2}, {"to": "3 O", "distance_Å": 2.0, "stretching_constant_eV_per_Å2": 4.9}, {"to": "1 O", "distance_Å": 2.54, "stretching_constant_eV_per_Å2": -0.8}], "principal_stiffnesses_against_moving_that_atom_alone_eV_per_Å2": {"Mn": [14.2, 14.4, 21.8], "Zn in the pure crystal": [10.7, 10.7, 10.9]}}, "PBEsol": {"mean_conductivity_at_300_K_without_free_carriers_W_per_m_K": {"pure": 23.3, "1e17 per cm³": 23.3, "1e18 per cm³": 23.3, "1e19 per cm³": 23.0, "1e20 per cm³": 21.0, "1e21 per cm³": 14.7}, "defects_per_cm3_that_lower_it_by": {"a tenth": 1e+20, "half": "over 1e21"}, "with_1e20_defects_per_cm3": {"fall_at_300_K_percent": 10, "added_thermal_resistivity_at_300_K_m_K_per_kW": 4.7, "conductivity_at_300_K_with_part_of_the_scattering_W_per_m_K": {"the change of mass alone": 23.2, "the change of the bonds alone": 20.9}, "other_conductivities_W_per_m_K": {"across c, at 300 K": {"pure": 26.2, "with_defects": 23.2}, "along c, at 300 K": {"pure": 17.5, "with_defects": 16.6}, "at 200 K": {"pure": 41.0, "with_defects": 35.0}, "at 400 K": {"pure": 16.3, "with_defects": 15.1}, "at 600 K": {"pure": 10.2, "with_defects": 9.68}, "with boundaries that limit free paths to 20 nm, at 300 K": {"pure": 5.48, "with_defects": 4.96}, "with boundaries that limit free paths to 100 nm, at 300 K": {"pure": 9.81, "with_defects": 8.55}, "with boundaries that limit free paths to 1000 nm, at 300 K": {"pure": 16.0, "with_defects": 14.0}}, "below_which_half_of_the_heat_is_carried_by_relaxation_times_at_300_K": {"frequency_THz": {"pure": 1.6}, "free_path_nm": {"pure": 190}}, "mean_scattering_rates_of_phonons_at_300_K_per_ns": {"0.5 THz": {"by_the_defects": 0.013, "by_their_mass_alone": 0.00015, "by_their_bonds_alone": 0.013, "in_the_pure_crystal": 1.9}, "1 THz": {"by_the_defects": 0.23, "by_their_mass_alone": 0.0026, "by_their_bonds_alone": 0.23, "in_the_pure_crystal": 8.4}, "1.5 THz": {"by_the_defects": 1.4, "by_their_mass_alone": 0.016, "by_their_bonds_alone": 1.5, "in_the_pure_crystal": 22}, "2 THz": {"by_the_defects": 5.0, "by_their_mass_alone": 0.066, "by_their_bonds_alone": 5.6, "in_the_pure_crystal": 40}, "3 THz": {"by_the_defects": 53, "by_their_mass_alone": 0.96, "by_their_bonds_alone": 58, "in_the_pure_crystal": 120}, "4 THz": {"by_the_defects": 35, "by_their_mass_alone": 3.4, "by_their_bonds_alone": 36, "in_the_pure_crystal": 190}}}, "lowest_resonance": {"frequency_THz": 2.9}, "the_guest's_neighbours": [{"to": "1 O", "distance_Å": 1.89, "stretching_constant_eV_per_Å2": 7.8}, {"to": "2 O", "distance_Å": 1.97, "stretching_constant_eV_per_Å2": 4.2}, {"to": "1 O", "distance_Å": 1.98, "stretching_constant_eV_per_Å2": 3.8}, {"to": "1 O"}], "Zn's_neighbours_in_the_pure_crystal": [{"to": "1 O", "distance_Å": 1.97, "stretching_constant_eV_per_Å2": 5.4}, {"to": "3 O", "distance_Å": 2.0, "stretching_constant_eV_per_Å2": 4.7}, {"to": "1 O", "distance_Å": 2.52, "stretching_constant_eV_per_Å2": -0.7}], "principal_stiffnesses_against_moving_that_atom_alone_eV_per_Å2": {"Mn": [12.3, 12.5, 21.6], "Zn in the pure crystal": [10.0, 10.0, 10.5]}}}, "structure": {"host": {"cell_in_Å": {"r²SCAN": {"a": 3.317, "c": 25.809}, "HSE06": {"a": 3.313, "c": 25.837}, "PBEsol": {"a": 3.317, "c": 25.791}}, "sites_in_r²SCAN": [["Zn", "3a", 0.0, 0.0, -0.0004], ["In", "3a", 0.0, 0.0, 0.2153], ["Ga", "3a", 0.0, 0.0, 0.4313], ["O", "3a", 0.0, 0.0, 0.0973], ["O", "3a", 0.0, 0.0, 0.3548], ["O", "3a", 0.0, 0.0, 0.507], ["O", "3a", 0.0, 0.0, 0.9232]], "starting_structure": "a calculated one from the Materials Project"}, "the_guest's_place_in_r²SCAN_as_fractions_of_the_cell": [0.0, 0.0, 0.006], "nearby_atoms_in_r²SCAN_in_Å_from_the_guest_with_x_along_a_and_y_in_the_plane_of_a_and_b": [["Mn", 0.0, 0.0, 0.0], ["O", 0.0, 0.0, -1.89], ["O", -1.69, -0.97, 0.35], ["O", 0.0, 1.95, 0.35], ["O", 1.69, -0.97, 0.35], ["O", 0.0, 0.0, 2.05], ["Ga", -1.7, -0.98, 2.36], ["Ga", 0.0, 1.96, 2.36], ["Ga", 1.7, -0.98, 2.36], ["Zn", 1.68, -2.92, -0.17], ["Zn", 1.69, 2.91, -0.17], ["Zn", -1.69, 2.91, -0.17], ["Zn", 3.37, 0.01, -0.17], ["Zn", -3.37, 0.01, -0.17], ["Zn", -1.68, -2.92, -0.17]]}, "notes": {"on all the methods": ["These values are for this defect alone, spread at random, with no clusters or precipitates. The higher concentrations may be far more than the crystal can dissolve.", "A charged defect comes with free carriers or with other defects that balance its charge, and their own scattering is left out, as is any heat that carriers conduct. For a shallow dopant, the free carriers can scatter more than the dopant does.", "The charge's pull on the ions is included only within the supercell. In 16 tests in r²SCAN, carrying it on to 11 Å by Coulomb's law typically raised the added resistivity by about 10% (from −4 to +21%), so it's probably a little low here, unless other charges screen that pull. The rates at the lowest frequencies typically rose by half, and at most nearly threefold, while some others fell. In 56 more tests it moved the lowest resonance by over 10% in about a tenth, and at most by a factor of two.", "Scattering by the defect's spin, or by its hopping between equivalent distortions, is left out.", "In r²SCAN the defect has less symmetry in the small supercell than in the large one. So where HSE06 and PBEsol split neighbours or stiffnesses that are alike in r²SCAN, that's probably their small supercell's doing.", "Spin–orbit coupling is left out.", "In r²SCAN, the added resistivity at 1e20 per cm³ changes by 0.17% without the finest mesh of wavevectors, by relaxation times, and by 2.4% if the second neighbours' own force constants come from the strain alone.", "The real material's atoms are disordered, which scatters phonons strongly. This ordered model conducts much better, so a defect lowers its conductivity by a larger share.", "The pure crystal's own force constants and scattering rates were calculated once beforehand, in 1,491 core-hours, which the runs below leave out.", "VASP prints its BRMIX warning once in a charged cell's first, rough run, since that starts from neutral atoms' density. That one is harmless."]}, "run_times": ["r²SCAN relaxation in VASP, 2 runs (63 atoms): 972 to 2,220 s each on 16 vCPUs (AMD EPYC).", "r²SCAN force constants in VASP, 5 runs (63 atoms): 2,027 to 4,675 s each on 16 vCPUs (AMD EPYC, Intel Xeon).", "the change in the force constants, and the supercell's stability, 4 runs: 1 to 2 s each on 4 vCPUs (AMD EPYC, Intel Xeon).", "r²SCAN relaxation in VASP, 2 runs (175 atoms): 1,551 to 17,510 s each on 32 vCPUs (AMD EPYC, Intel Xeon).", "r²SCAN force constants in VASP, 4 runs (175 atoms): 6,538 to 16,379 s each on 32 vCPUs (AMD EPYC, Intel Xeon).", "the T-matrix, and the Boltzmann equation in phono3py, 3 runs: 235 to 674 s each on 16 vCPUs (AMD EPYC, Intel Xeon).", "the scattering's phase shifts, for any resonances, 3 runs: 84 to 89 s each on 16 vCPUs (AMD EPYC, Intel Xeon).", "HSE06 relaxation in VASP (63 atoms): 1,851 s on 32 vCPUs (AMD EPYC).", "HSE06 single point, with the orbitals' phases, in VASP (63 atoms): 600 s on 32 vCPUs (AMD EPYC).", "HSE06 force constants in VASP, 5 runs (63 atoms): 2,079 to 3,026 s each on 32 vCPUs (AMD EPYC).", "PBEsol relaxation in VASP (63 atoms): 558 s on 16 vCPUs (AMD EPYC).", "PBEsol force constants in VASP (63 atoms): 3,103 s on 16 vCPUs (AMD EPYC)."]}